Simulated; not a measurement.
{"formula": "BaSrTi2N4", "space_group": "P4mm", "property": "orbital make-up of the electronic states", "method": {"name": "r²SCAN, with Löwdin's projections of the states", "program": "our DFT code", "known_error": "In our tests on 61 crystals, our DFT code and VASP agreed within 0.05 eV on a centre and 1 point on a share nine times in ten, but another choice of orbitals often changes a share by 10 to 60% of itself, and typically moves a centre by 0.1 eV, or by 0.3 for an early metal's d and 0.7 for a metal's p."}, "notes": ["Our DFT code projects the states on free atoms' orbitals, made orthogonal by Löwdin's method, and our own script averages over energy, so counts and shares are approximate.", "A shell's centre is the mean energy of the middle 80% of its filled states, over all its element's atoms, and its marks are the means around their 10% and 90% points. Its count includes its share of the bonds, so a formally empty shell has one too.", "What a shell has below the lowest energy that is counted, as in the 2s bands of N, O and F, is left out, so its count can be short.", "Energies are from the valence-band top, and states are counted down to −12 eV, or −17 for Ba 5p. A shell may have gaps between its marks, so its centre is a mean and needn't be a level. Weight in a distant band can pull a mark far out, and the centre too.", "The shares of the highest filled and the lowest empty state are means over any states that are degenerate with them. Those within 0.3 eV can differ, since a flatter band nearby can outweigh that state.", "The rest of the states lies in shells that aren't named, such as most elements' outer s, or in no orbital, as between the atoms. Most metals' empty p shells aren't projected on, so their neighbours' counts and shares take in part of that weight.", "The empty d shells of Ba and Sr are projected on for the shares, and not for the counts.", "The d shells of Ba and Sr are wide enough to take in part of the neighbours' states, so their weight in the filled states can be too high.", "These states are calculated without spin–orbit coupling, which would split Ba 5p.", "The remaining notes are on the crystal's structure and ground state.", "The gap in r²SCAN is typically 20 to 30% too narrow, by our tests."], "values": {"filled_shells": {"Ba 5p": {"electrons_per_atom": 5.9, "centre_eV": -11.72, "lower_mark_eV": -13.2, "upper_mark_eV": -10.1}, "Ti 3d": {"electrons_per_atom": 2.3, "centre_eV": -2.56, "lower_mark_eV": -4.2, "upper_mark_eV": -1.2}, "N 2p": {"electrons_per_atom": 4.4, "centre_eV": -2.03, "lower_mark_eV": -3.8, "upper_mark_eV": -0.7}}, "shares_within_0.3_eV_of_the_valence_band_top_percent": {"N 2p": 85, "Ti 3d": 5, "Sr 4d": 3, "Ba 5d": 2, "the rest": 5}, "shares_within_0.3_eV_of_the_conduction_band_bottom_percent": {"Ti 3d": 91, "N 2p": 7, "Sr 4d": 1, "the rest": 1}, "shares_of_the_highest_filled_state_percent": {"N 2p": 88, "Ti 3d": 6, "Sr 4d": 1, "Ba 5d": 1, "the rest": 4}, "shares_of_the_lowest_empty_state_percent": {"Ti 3d": 98, "Sr 4d": 1, "Ba 5d": 1, "the rest": 1}}, "structure": {"cell": {"a": 3.935, "c": 7.887}, "sites": [["Ba", "1a", 0, 0, 0], ["Sr", "1b", 0.5, 0.5, 0.3329], ["Ti", "1a", 0, 0, 0.5777], ["Ti", "1b", 0.5, 0.5, 0.743], ["N", "1a", 0, 0, 0.3464], ["N", "1b", 0.5, 0.5, 0.973], ["N", "2c", 0.5, 0, 0.6579]], "relaxed_in": "r²SCAN", "starting_structure": "a calculated one from the Open Quantum Materials Database"}, "ground_state": {"method": "r²SCAN", "program": "our DFT code", "energy_above_hull_meV_per_atom": 14, "magnetic_order": "none"}, "notes_on_the_results": {"notes": ["The highest energy at which Ba 5p holds most of the states is −10.27 eV, and the next band begins 5.35 eV above that."]}, "run_times": {"this_property": ["Our DFT code, r²SCAN single point with density of states, 2 runs (8 atoms, 196 k-points, 1,372-point k-mesh for the density of states): 30 to 36 s each on 4 vCPUs (AMD EPYC).", "Of these, the runs added for the analysis of the shells (methods run: r²SCAN) used 2.0 vCPU-minutes.", "Of these, the runs added for the analysis of the band edges (methods run: r²SCAN) used 2.4 vCPU-minutes.", "A calculation may also rest on runs that weren't added for it."]}}